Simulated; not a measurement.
{"formula": "MnN4H8Cl2", "space_group": "C2/m", "property": "orbital make-up of the electronic states", "method": {"name": "r²SCAN+rVV10, with Löwdin's projections of the states", "program": "our DFT code", "known_error": "In our tests on 61 crystals, our DFT code and VASP agreed within 0.05 eV on a centre and 1 point on a share nine times in ten, but another choice of orbitals often changes a share by 10 to 60% of itself, and typically moves a centre by 0.1 eV, or by 0.3 for an early metal's d and 0.7 for a metal's p."}, "notes": ["Our DFT code projects the states on free atoms' orbitals, made orthogonal by Löwdin's method, and our own script averages over energy, so counts and shares are approximate.", "A shell's centre is the mean energy of the middle 80% of its filled states, over all its element's atoms, and its marks are the means around their 10% and 90% points. Its count includes its share of the bonds, so a formally empty shell has one too.", "What a shell has below the lowest energy that is counted, as in the 2s bands of N, O and F, is left out, so its count can be short.", "Energies are from the valence-band top, and states are counted down to −12 eV. A shell may have gaps between its marks, so its centre is a mean and needn't be a level. Weight in a distant band can pull a mark far out, and the centre too.", "The shares of the highest filled and the lowest empty state are means over any states that are degenerate with them. Those within 0.3 eV can differ, since a flatter band nearby can outweigh that state.", "The rest of the states lies in shells that aren't named, such as most elements' outer s, or in no orbital, as between the atoms. Most metals' empty p shells aren't projected on, so their neighbours' counts and shares take in part of that weight.", "The remaining notes are on the crystal's structure and ground state.", "Without a U, the gap in r²SCAN+rVV10 of a compound with moments on an open d shell can be several times too narrow.", "r²SCAN+rVV10 can choose the wrong magnetic order, or give one to a crystal that really has none."], "values": {"filled_shells": {"Mn 3d": {"electrons_per_atom": 5.2, "centre_eV": -2.28, "lower_mark_eV": -4.4, "upper_mark_eV": -0.3}, "N 2p": {"electrons_per_atom": 3.9, "centre_eV": -6.85, "lower_mark_eV": -9.5, "upper_mark_eV": -3.3}, "H 1s": {"electrons_per_atom": 0.4, "centre_eV": -8.07, "lower_mark_eV": -9.6, "upper_mark_eV": -3.8}, "Cl 3p": {"electrons_per_atom": 5.7, "centre_eV": -3.08, "lower_mark_eV": -4.1, "upper_mark_eV": -2.3}}, "shares_within_0.3_eV_of_the_valence_band_top_percent": {"Mn 3d": 57, "N 2p": 32, "H 1s": 2, "Cl 3p": 1, "the rest": 8}, "shares_within_0.3_eV_of_the_conduction_band_bottom_percent": {"Mn 3d": 87, "N 2p": 3, "H 1s": 2, "Cl 3p": 2, "the rest": 6}, "shares_of_the_highest_filled_state_percent": {"Mn 3d": 56, "N 2p": 33, "H 1s": 2, "Cl 3p": 1, "the rest": 7}, "shares_of_the_lowest_empty_state_percent": {"Mn 3d": 72, "H 1s": 10, "N 2p": 3, "Cl 3p": 1, "the rest": 16}}, "structure": {"cell": {"a": 8.927, "b": 7.96, "c": 4.25, "beta": 107.17}, "sites": [["Mn", "2a", 0, 0, 0], ["N", "8j", 0.0518, 0.1982, 0.3979], ["H", "8j", 0.0531, 0.3151, 0.2993], ["H", "8j", 0.1607, 0.1749, 0.5547], ["Cl", "4i", 0.2896, 0, 0.0265]], "relaxed_in": "r²SCAN+rVV10", "starting_structure": "a measured one from the Crystallography Open Database"}, "ground_state": {"method": "r²SCAN+rVV10", "program": "our DFT code", "energy_above_hull_meV_per_atom": 145, "magnetic_order": "antiferromagnetic"}, "run_times": {"this_property": ["Our DFT code, r²SCAN+rVV10 single point with density of states (30 atoms, 80 k-points, 720-point k-mesh for the density of states, spin-polarised): 2.4 min on 16 vCPUs (AMD EPYC)."]}}